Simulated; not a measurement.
{"formula": "BaSc2Se4", "space_group": "Cmcm", "property": "Bader charges", "method": {"name": "r²SCAN+rVV10, with Bader's analysis of the density", "program": "our DFT code", "known_error": "In our tests on over 100 crystals, our DFT code's and VASP's mean charges of an element differed by 0.01 e in the median, and by about 0.3 e at most, in perchlorates, where our DFT code's match a calculation with all the electrons."}, "notes": ["Sites are numbered by element in the order of the structure's list, and are given only where an element's atoms differ by 0.05 e or more.", "A Bader charge is not an oxidation state: in a salt it's usually smaller, and in an alloy it also counts how the atoms share the space.", "Our own script averages the atoms' charges, and gives any maximum of the density on a bond between two like atoms of a non-metal or metalloid to those atoms."], "caution": "The crystal's structure or ground state is in some doubt; see the notes after the results.", "values": {"mean_charges_e": {"Ba": 1.43, "Sc": 1.81, "Se": -1.26}, "charges_of_unlike_sites_e": {"Se1": -1.33, "Se2": -1.23, "Se3": -1.24}, "mean_basin_volumes_Å3": {"Ba": 25.6, "Sc": 11.0, "Se": 32.9}}, "structure": {"cell": {"a": 4.034, "b": 13.059, "c": 13.616}, "sites": [["Ba", "4c", 0, 0.1087, 0.25], ["Sc", "8f", 0, 0.3646, 0.0654], ["Se", "4a", 0, 0, 0], ["Se", "4c", 0, 0.4219, 0.25], ["Se", "8f", 0, 0.2659, 0.6074]], "relaxed_in": "r²SCAN+rVV10", "starting_structure": "a calculated one from the Alexandria database"}, "ground_state": {"method": "r²SCAN+rVV10", "program": "our DFT code", "energy_above_hull_meV_per_atom": 38, "magnetic_order": "none"}, "notes_on_the_results": {"notes": ["The remaining notes are on the crystal's structure and ground state.", "The crystal lies 38 meV per atom above another structure of this formula, one built by analogy with a form of BaLu₂Se₄, in space group Pnma.", "At its size, the gap in r²SCAN+rVV10 is typically 20 to 40% too narrow, by our tests, and can be under half the real one."]}, "run_times": {"this_property": ["Our DFT code, r²SCAN+rVV10 single point with Bader charges (14 atoms, 108 k-points): 44 s on 4 vCPUs (AMD EPYC)."]}}